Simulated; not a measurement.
{"formula": "CsCrPuS3", "space_group": "Cmcm", "property": "relaxed structure and formation energy", "method": {"name": "r²SCAN+rVV10", "program": "dft", "known_error": "On compounds of Pa to Cm in our tests, with or without rVV10, it missed over 50 measured formation enthalpies by 0.07 to 0.08 eV per atom and 147 volumes by 2.2% on average."}, "notes": ["A learned potential took the relaxation's first steps, and DFT finished it. No distortion of lower symmetry was looked for, except any that an order of spins or orbitals brings, so the crystal may be unstable against one.", "The values with spin–orbit coupling rest on a further run, with no atom moved and the spins started along c. All the others leave it out. With Pa to Cm we haven't tested the coupling's effect on the formation energy against measurement, and it can differ much between functionals and between programs.", "The hull is built from a list of measured and predicted phases of these elements, in the same method. Most of those were relaxed by a learned potential and then loosely by DFT, which in a few left the potential's cell as it was.", "In our tests the cohesive energies of 22 transition metals missed by 0.4 eV per atom on average, and a compound carries its elements' errors in proportion.", "In our tests the cohesive energies of Th to Cm missed by up to 1 eV per atom.", "The density takes Pu's mass number as 244.", "The states at the Fermi level are averaged over about 0.1 eV.", "A label such as S1 counts that element's sites, in the structure's order.", "Our list of phases has no other structure of this formula, so none was compared.", "A partly filled 5f shell has several states in r²SCAN, and a calculation can end in one that is up to 0.1 eV per atom above the lowest, with another gap and another ranking of the magnetic orders.", "The moments on plutonium are the spins alone, without the orbital moment, which opposes the spin and is usually as large or larger. The real moments on plutonium, and their order, may be quite different, or they may vanish. With five 5f electrons plutonium's real moment is about 1 μB at most, and with six it is zero, so a larger spin here doesn't mean a larger real moment.", "Plutonium has no stable isotope, so this crystal is radioactive.", "r²SCAN puts the filled 5f levels of plutonium too high and the empty ones too low, which can close a gap, and then makes its magnetic order unreliable.", "Without a U, r²SCAN+rVV10 can turn an insulating sulfide or selenide with moments into a metal, as r²SCAN did GaV₄S₈ in our tests, though most such metals had no gap in HSE06 either.", "r²SCAN+rVV10 can give a metal moments that are too large, or that the real one lacks, and can choose the wrong order.", "r²SCAN puts the magnetic metals Cr, Fe and Co too low in energy beside many of their compounds, so this crystal's energy above the hull may be too high."], "caution": "Some of these results are doubtful; see the notes after them.", "values": {"formation_energy_eV_per_atom": -1.576, "energy_above_hull_meV_per_atom": 41, "cohesive_energy_eV_per_atom": 4.49, "band_gap_eV": 0.0, "states_at_fermi_level_per_eV_per_atom": 0.37, "unenhanced_sommerfeld_coefficient_mJ_per_K2_per_mol_of_atoms": 0.88, "density_g_per_cm3": 5.27, "volume_Å3_per_atom": 27.6, "magnetic_order": "ferromagnetic", "kind_of_order_is_decided_in_this_method": false, "net_moment_μB_per_formula_unit": 9.0, "formation_energy_with_spin_orbit_eV_per_atom": -1.57, "band_gap_with_spin_orbit_eV": 0.0, "states_at_fermi_level_with_spin_orbit_per_eV_per_atom": 0.42, "dimensions_of_bonding": 3, "is_polar": false, "nearest_neighbours_Å": {"Cr–S": 2.36, "Pu–S": 2.76, "Cs–S": 3.55}, "neighbours": {"Cs": "8 S (2 at 3.55, 4 at 3.65 and 2 at 3.75 Å)", "Cr": "4 S (2 at 2.36 and 2 at 2.42 Å) [CrS₄ tetrahedron, angles 104 to 122°]", "Pu": "6 S (2 at 2.76 and 4 at 2.77 Å) [PuS₆ octahedron, angles 83 to 97°]", "S1": "2 Cr at 2.42 Å (118° apart), 2 Pu at 2.76 Å and 2 Cs at 3.55 Å", "S2": "1 Cr at 2.36 Å, 2 Pu at 2.77 Å and 3 Cs (2 at 3.65 and 1 at 3.75 Å)"}, "shortest_distances_of_other_pairs_Å": {"Cr–Pu": 3.44, "Cs–Cr": 3.93}, "lowest_mixture_of_other_formulas": [{"formula": "CsPuS2", "space_group": "P6_3/mmc", "share_of_atoms": 0.576, "formation_energy_eV_per_atom": -1.956, "structure_is_from": "Alexandria"}, {"formula": "CsCr5S8", "space_group": "C2/m", "share_of_atoms": 0.318, "formation_energy_eV_per_atom": -1.174, "structure_is_from": "the Materials Project"}, {"formula": "Pu3S4", "space_group": "I-43d", "share_of_atoms": 0.053, "formation_energy_eV_per_atom": -2.207, "structure_is_by_analogy": true}, {"formula": "Cr", "share_of_atoms": 0.053}], "energy_above_that_mixture_meV_per_atom": 41}, "structure": {"cell": {"a": 4.146, "b": 14.911, "c": 10.714}, "sites": [["Cs", "4c", 0, 0.2629, 0.25], ["Cr", "4c", 0, 0.5392, 0.25], ["Pu", "4a", 0, 0, 0], ["S", "4c", 0, 0.9561, 0.25], ["S", "8f", 0, 0.3838, 0.5571]], "relaxed_in": "r²SCAN+rVV10", "before_relaxation": {"source": "a calculated one from the Alexandria database", "space_group": "Cmcm", "cell": {"a": 4.128, "b": 15.404, "c": 10.691}, "sites": [["Cs", "4c", 0, 0.2619, 0.25], ["Cr", "4c", 0, 0.5364, 0.25], ["Pu", "4a", 0, 0, 0], ["S", "4c", 0, 0.9545, 0.25], ["S", "8f", 0, 0.3875, 0.5612]]}}, "notes_on_the_results": {"notes": ["Through its 4 S, Cr shares edges with 4 Pu, and corners with 2 Cr (Cr–S–Cr 118°). Through its 6 S, Pu shares edges with 4 Cr and 2 Pu, and corners with 2 Pu (Pu–S–Pu 153°). That count leaves out Cs.", "The formation energy is relative to bcc Cs, antiferromagnetic bcc Cr, distorted δ-Pu (not its usual form, antiferromagnetic in r²SCAN+rVV10, unlike the real metal) and orthorhombic S₈.", "The magnetic order is undecided, since the lowest states are too close to rank with confidence."]}, "run_times": {"relaxation_and_ground_state": ["The learned potential PET-OMat, first guess at the structure, which DFT may not use (12 atoms): 7 s on 4 vCPUs (Intel Xeon).", "r²SCAN+rVV10 single point (12 atoms, 48 k-points, spin-polarised): 2.5 min on 4 vCPUs (Intel Xeon).", "r²SCAN+rVV10 single point, 15 runs (spin-polarised): from 22 s (12 atoms, 144 k-points, light settings) to 3.5 min (48 atoms, 36 k-points, light settings) on 16 vCPUs, summing to 20 min.", "r²SCAN+rVV10 relaxation, 2 runs (spin-polarised): 2.7 min (12 atoms, 120 k-points, 6 steps) and 11 min (24 atoms, 60 k-points, 7 steps) on 16 vCPUs (Intel Xeon).", "r²SCAN+rVV10 single point with band energies, 2 runs (12 atoms, 288 k-points, spin-polarised): 78 s (bands at 50 k-points) and 2.3 min (bands at 150 k-points) on 16 vCPUs (Intel Xeon).", "r²SCAN+rVV10 single point with density of states (12 atoms, 81 k-points, 648-point k-mesh for the density of states, spin-polarised): 59 s on 16 vCPUs (Intel Xeon).", "r²SCAN+rVV10+SOC single point with density of states (12 atoms, 81 k-points, 648-point k-mesh for the density of states): 9.8 min on 16 vCPUs (Intel Xeon).", "Together these used 13 vCPU-hours."]}}